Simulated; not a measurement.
{"formula": "K2Te", "space_group": "Fm-3m", "property": "doping limits", "method": {"name": "r²SCAN+rVV10 supercells of the charged native defects, at one k-point, corrected for their size, and set against HSE06's band edges", "program": "VASP 6.6.1, with our DFT code for the band edges and the permittivity, and pydefect 0.10.1 for the correction", "known_error": "Where two crystals' limits differed by 0.75 eV or more, the one with the lower value had reached the higher measured carrier density in 26 of 26 p-type pairs, mostly against three oxides, and 36 of 47 n-type ones, and in wide gaps the limits can be too hopeful by 0.7 eV or more."}, "notes": ["A limit is the Fermi level at which the first of these native defects costs nothing, and says nothing of whether a dopant dissolves or is shallow.", "The remaining notes are on the crystal's structure and ground state.", "The gap in r²SCAN+rVV10 is typically 20 to 30% too narrow, by our tests.", "With spin–orbit coupling a gap in r²SCAN+rVV10 is usually too narrow, so it needn't be nearer the real one than the gap without."], "caution": "Some of these results are doubtful; see the notes after them.", "values": {"host_band_gap_eV": 2.99, "p_type_limit_above_valence_band_eV": 0.86, "n_type_limit_below_conduction_band_eV": -0.8, "growth_for_these_limits": "the best for each doping"}, "structure": {"cell": {"a": 8.12}, "sites": [["K", "8c", 0.25, 0.25, 0.25], ["Te", "4a", 0, 0, 0]], "relaxed_in": "r²SCAN+rVV10", "starting_structure": "a measured one from the Crystallography Open Database"}, "ground_state": {"method": "r²SCAN+rVV10", "program": "our DFT code", "energy_above_hull_meV_per_atom": 0, "magnetic_order": "none"}, "notes_on_the_results": {"notes": ["The limits are from vacancies of K and Te; interstitial K and Te; the antisites Te on K and K on Te. Net charges are in brackets, with any spin. With its electrons paired, each is taken at its usual charges, or, if it has none, at growing charges of both signs, up to one that is too great for it, and beyond 4 only as far as its ions' full charges lead. Unpaired electrons are tried where one of those states has a level for them. A listed state needn't be the defect's stable one anywhere in the gap, and at a high charge may include carriers that the host traps beside it. The supercell has 48 atoms, and its images lie 14.1 Å apart. There, at one mean-value k-point, away from Γ, VASP relaxed 30 defect structures with PBEsol, and then, with r²SCAN+rVV10, each defect's best at each charge that it held. A relaxation stops, often at its first step in the second functional, once it is predicted to gain under 4 meV more in the first or 8 meV in the second, and that gain is counted. One that runs out of steps may have up to 50 meV left. The size correction (after Kumagai and Oba) uses a static permittivity of 5.4.", "Aligned by the mean electrostatic potential, HSE06's valence-band top lies 0.28 eV below r²SCAN+rVV10's, and its conduction-band bottom 0.20 eV above r²SCAN+rVV10's, whose gap is 2.52 eV with the supercell's settings. These values leave out spin–orbit coupling, which narrows the ground state's gap by 0.21 eV. The chemical potentials are bounded by the crystal's competing phases, calculated in our DFT code with r²SCAN+rVV10 at 0 K. Any lower form of its own formula is ignored.", "p-type limit: 0.86 eV, counted from the valence-band top into the gap. With the Fermi level there, interstitial K (+) costs nothing. This is in the growth that favours p-type doping most, with chemical potentials, counted from the elements at 0 K, of −1.43 eV for K and −0.75 eV for Te, in equilibrium with solid K₅Te₃ from the Materials Project.", "In that growth, with the Fermi level at the valence-band top, the formation energies, in the order in which the donors would pin it, are −0.86 eV for interstitial K (+), 0.48 eV for K on Te (3+), 0.34 eV for the Te vacancy (2+), 0.89 eV for K on Te (2+, spin 1/2), 1.57 eV for Te on K (3+), 1.10 eV for Te on K (2+, spin 1/2), 0.97 eV for Te on K (+), 1.23 eV for the Te vacancy (+, spin 1/2) and 3.55 eV for K on Te (+). Where a defect costs more at a greater charge, by these energies it never takes that charge with the Fermi level in the gap. Interstitial K (+) has 8 K at 3.69 Å and 6 Te at 3.90 Å.", "n-type limit: −0.80 eV, counted from the conduction-band bottom into the gap, and so inside the band. Only with the Fermi level there would the K vacancy (−) cost nothing. This is in the growth that favours n-type doping most, with chemical potentials, counted from the elements at 0 K, of 0.00 eV for K and −3.62 eV for Te, in equilibrium with elemental K.", "In that growth, with the Fermi level at the conduction-band bottom, the formation energies, in the order in which the acceptors would pin it, are 0.80 eV for the K vacancy (−), 2.27 eV for interstitial Te (2−), 4.29 eV for Te on K (3−), 4.43 eV for Te on K (2−, spin 1/2), 3.02 eV for interstitial Te (−, spin 1/2) and 4.65 eV for Te on K (−). Around the K vacancy (−), its 4 nearest Te (at first 3.52 Å away) move about 0.25 Å outwards, and its 6 nearest K (at first 4.06 Å away) move about 0.25 Å inwards.", "HSE06 often falls short in a gap this wide. DD-RSH-CAM, a hybrid whose exact exchange follows the crystal's screening in r²SCAN, puts the band edges 4.2 eV apart, by our DFT code and without spin–orbit coupling. With its edges in place of HSE06's, the same defects would give a p-type limit of 1.63 eV and an n-type limit of −0.33 eV. In our tests on four oxides and nitrides, published n-type limits lay within about 0.2 eV of DD-RSH-CAM's, and three p-type ones between the two hybrids'.", "The Te vacancy (2−), the Te vacancy (−) and K on Te (−) are left out, since each doesn't hold that charge here, and gives electrons to the conduction band or to distant atoms. Whether a defect holds a charge was tested only in PBEsol or r²SCAN, so a state that is left out might be held with the Fermi level between r²SCAN's band edge and HSE06's. The n-type limit lies beyond r²SCAN's own band edge, so such a state could pin the Fermi level sooner. Far inside a band, a charge state that wasn't calculated can form first. So may one that the defect doesn't hold at the band's edge. Such a limit can therefore be too hopeful, by up to about 1 eV.", "Another form of this crystal is 1 meV per atom lower, so this one may be unstable to a distortion that this supercell can't hold."]}, "run_times": {"this_property": ["Our DFT code, r²SCAN single point, 2 runs (3 atoms): 4 s (4×4×4 k-mesh) and 4 s (7×7×7 k-mesh) on 4 vCPUs (AMD EPYC).", "Our DFT code, r²SCAN single point with band energies, 2 runs (3 atoms, 4×4×4 k-mesh): 3 s (bands at 12 k-points) and 4 s (bands at 33 k-points) on 4 vCPUs (AMD EPYC).", "Our DFT code, HSE06 single point with band energies (3 atoms, 4×4×4 k-mesh, bands at 1 k-point): 10 s on 16 vCPUs (AMD EPYC).", "Our DFT code, r²SCAN single point with band energies (3 atoms, 5×5×5 k-mesh, bands at 4 k-points): 5 s on 4 vCPUs (AMD EPYC).", "Our DFT code, r²SCAN DFPT Γ-point phonons, permittivity and Born charges with their ground state (3 atoms, 5×5×5 k-mesh, further k-points of its own for the field's response): 17 s on 4 vCPUs (AMD EPYC).", "pydefect, finite-size charge corrections, 45 runs: 1 to 3 s each on 4 vCPUs, summing to 93 s.", "Our DFT code, r²SCAN DFPT permittivity and Born charges with their ground state (3 atoms, 5×5×5 k-mesh, further k-points of its own for the field's response): 7 s on 4 vCPUs (AMD EPYC).", "Our DFT code, RPA@r²SCAN dielectric matrix at one q-point with its ground state (3 atoms, 4 k-points, 1,201 empty bands, 150 eV screening cutoff): 8 s on 16 vCPUs (Intel Xeon).", "Our DFT code, DD-RSH-CAM single point (3 atoms, 4×4×4 k-mesh): 6 s on 16 vCPUs (AMD EPYC).", "Our DFT code, DD-RSH-CAM's screened stand-in single point with band energies (3 atoms, 4×4×4 k-mesh, bands at 1 k-point): 6 s on 16 vCPUs (AMD EPYC).", "Its runs, timed or not, include those on the perfect crystal, and any on an element, but not those behind its hull of competing phases."]}}